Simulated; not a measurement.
{"formula": "Sn2SbTe", "space_group": "I4_1/amd", "property": "Mössbauer parameters", "of": {"nucleus": "121Sb"}, "method": {"name": "r²SCAN+rVV10", "program": "dft", "known_error": "In our tests its isomer shifts missed 16 measured ones by 0.5 mm/s on average, and its quadrupole couplings missed 83 measured ones of various elements, three of them Sb's, by 10% in the median."}, "notes": ["The parameters are for atoms at rest. Velocities are for the γ ray of 37.13 keV. The coupling is eQVzz, for the ground level's tabulated quadrupole moment Q of −543 mb (Stone, IAEA, INDC(NDS)-0833, 2021).", "The isomer shift is against InSb, from the density at the nucleus by a straight line that is fitted to the measured shifts of 16 sites. In our tests that line put InSb itself at +0.47 mm/s, and not at zero. How well it ranks similar crystals hasn't been tested.", "Spin–orbit coupling is left out, which can move the gradients at and beside Sn, Sb and Te. In our tests it moved some heavy elements' by next to nothing, and Bi's in Bi₂Se₃ by over half."], "caution": "Some of these results are doubtful; see the notes after them.", "values": {"sites": {"Sb": {"isomer_shift_mm_per_s": -0.97, "quadrupole_coupling_mm_per_s": 4.18, "Vzz_1e21_V_per_m2": -9.54, "asymmetry": 0, "Vzz_axis": "along c (towards a neighbouring Sn)"}}}, "structure": {"origin_choice": 2, "cell": {"a": 6.163, "c": 12.541}, "sites": [["Sn", "8e", 0, 0.25, 0.1175], ["Sb", "4a", 0, 0.75, 0.125], ["Te", "4b", 0, 0.25, 0.375]], "relaxed_in": "r²SCAN+rVV10", "starting_structure": "a calculated one from the Alexandria database"}, "ground_state": {"method": "r²SCAN+rVV10", "program": "dft", "energy_above_hull_meV_per_atom": 24, "magnetic_order": "none"}, "notes_on_the_results": {"notes": ["At Sb, a coarser mesh of k-points changes the quadrupole coupling by 0.57 mm/s.", "By Löwdin's projections, Sb's valence shell holds 1.65 s and 3.39 p electrons, of which the p orbital along the axis of Vzz holds 1.17 electrons, and the two across it 1.11 each on average. These counts move charge from anions to cations, so they compare only between sites with like neighbours, and to about 0.03 electron. In our tests an imbalance of under 0.2 electron followed the gradient poorly. In a few test crystals an s electron was worth about −19 mm/s of shift, and a p electron +1."]}, "run_times": {"this_property": ["r²SCAN+rVV10 single point with electric field gradients, 2 runs (8 atoms): 10 s (864 k-points) and 16 s (2,025 k-points) on 16 vCPUs (AMD EPYC).", "r²SCAN+rVV10 single point (8 atoms, 392 k-points): 18 s on 4 vCPUs (AMD EPYC).", "Together these used 8.1 vCPU-minutes."]}}